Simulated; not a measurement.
{"formula": "MnIrPt14", "space_group": "Amm2", "property": "magnetic ground state among collinear orders", "method": {"name": "r²SCAN", "program": "dft", "known_error": "On metals of V to Ni other than oxides and halides in our tests, it told rightly whether a magnet has a net moment or is an antiferromagnet in 82 of 96, made strong magnets' net moments 14% too large on average, and gave moments to 13 of 22 that have no magnetic order. Its competing phases and elements may have used any of our builds. Put on one zero, their energies agreed within 0.13 meV per atom in nine of ten, but about one magnetic run in fifty ended in another state."}, "notes": ["The moments are spins alone, and a site's is that within a sphere whose radius is about 0.4 of its atom's shortest bond.", "A label such as Pt7 counts that element's sites, in the structure's order.", "The values with spin–orbit coupling rest on a further run, with no atom moved and the spins started along c. All the others leave it out.", "Plain r²SCAN's moments in the antiferromagnetic metals that we tested were about right where the measured ones are large, but 1 to 2 μB too high where those are about 2 μB or less. Plain r²SCAN also gives moments, small or large, to many metals that have no magnetic order."], "caution": "Some of these results are doubtful; see the notes after them.", "structure": {"cell": {"a": 9.191, "b": 5.531, "c": 9.56}, "sites": [["Mn", "2a", 0, 0, 0], ["Ir", "2a", 0, 0, 0.4992], ["Pt", "2b", 0.5, 0, 0.1656], ["Pt", "2b", 0.5, 0, 0.6659], ["Pt", "4c", 0.2474, 0, 0.8339], ["Pt", "4c", 0.2469, 0, 0.3339], ["Pt", "4d", 0, 0.2499, 0.7521], ["Pt", "4e", 0.5, 0.25, 0.9161], ["Pt", "8f", 0.2431, 0.25, 0.0819]], "relaxed_in": "r²SCAN", "starting_structure": "a calculated one from the Alexandria database"}, "values": {"magnetic_order": "antiferromagnetic", "kind_of_order_is_decided_in_this_method": true, "net_moment_μB_per_formula_unit": 0.0, "site_moments_μB": {"Mn": [4.07, -4.07], "Ir": [0.23, -0.23], "Pt7": [0.04, -0.04]}, "with_spin_orbit": {"sizes_of_spin_moments_μB": {"Mn": 4.06, "Ir": 0.15}}, "without_it_on_the_same_k_points": {"sizes_of_spin_moments_μB": {"Mn": 4.07, "Ir": 0.24}}, "list_of_orders": [{"order": "the ground state's order (spins opposed in 2/3 of the Mn–Mn pairs at 5.53 Å and all at 9.19 Å)", "energy_meV_per_magnetic_atom": -24}, {"order": "spins opposed in 2/3 of the Mn–Mn pairs at 5.53 Å and none at 9.19 Å", "energy_meV_per_magnetic_atom": -15.7}, {"order": "parallel spins", "energy_meV_per_magnetic_atom": 0}, {"order": "spins opposed in none of the Mn–Mn pairs at 5.53 Å and all at 9.19 Å", "energy_meV_per_magnetic_atom": 23}]}, "ground_state": {"method": "r²SCAN", "program": "dft", "energy_above_hull_meV_per_atom": 59}, "notes_on_the_results": {"notes": ["By their coarse meshes of k-points, the list's energies can be several meV off.", "Spins are opposed in 2/3 of the Mn–Mn pairs at 5.53 Å. The spins form alternating (102) layers, 4.2 Å apart.", "This is the lowest state found from six collinear starts. The list's distances and energies, per Mn, are from rougher runs with fewer k-points, on the structure relaxed from parallel spins. With the two compared states relaxed and with the full k-points, this state lies 22 meV per Mn below parallel spins. The list leaves out further states, from −18.3 up."]}}